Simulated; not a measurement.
{"formula": "LaPd2Au4", "space_group": "I4/mmm", "property": "relaxed structure and formation energy", "method": {"name": "r²SCAN", "program": "dft", "known_error": "On alloys and other crystals with few anions or none in our tests, it missed measured formation enthalpies by 0.05 eV per atom and volumes by 1.5% on average. Its competing phases and elements may have used any of our builds. Put on one zero, their energies agreed within 0.13 meV per atom in nine of ten, but about one magnetic run in fifty ended in another state."}, "notes": ["A learned potential took the relaxation's first steps, and DFT finished it. No distortion of lower symmetry was looked for, except any that an order of spins or orbitals brings, so the crystal may be unstable against one.", "The values with spin–orbit coupling rest on a further run, with no atom moved. All the others leave it out.", "The hull is built from a list of measured and predicted phases of these elements, in the same method. Most of those were relaxed by a learned potential and then loosely by DFT, which in a few left the potential's cell as it was.", "In our tests the cohesive energies of 22 transition metals missed by 0.4 eV per atom on average, and a compound carries its elements' errors in proportion.", "The states at the Fermi level are averaged over about 0.1 eV.", "The formation energy is relative to double hcp La, fcc Pd (ferromagnetic in r²SCAN, unlike the real metal; the moments lower that metal by about 10 meV per Pd atom) and fcc Au.", "Our list of phases has no other structure of this formula, so none was compared."], "values": {"formation_energy_eV_per_atom": -0.562, "energy_above_hull_meV_per_atom": 33, "cohesive_energy_eV_per_atom": 4.25, "band_gap_eV": 0.0, "states_at_fermi_level_per_eV_per_atom": 0.36, "unenhanced_sommerfeld_coefficient_mJ_per_K2_per_mol_of_atoms": 0.84, "density_g_per_cm3": 14.1, "volume_Å3_per_atom": 19.17, "magnetic_order": "none", "formation_energy_with_spin_orbit_eV_per_atom": -0.566, "band_gap_with_spin_orbit_eV": 0.0, "states_at_fermi_level_with_spin_orbit_per_eV_per_atom": 0.39, "dimensions_of_bonding": 3, "is_polar": false, "nearest_neighbours_Å": {"Pd–Pd": 2.72, "Au–Au": 2.77, "La–Au": 3.01}, "neighbours": {"La": "12 Au (4 at 3.01 and 8 at 3.35 Å)", "Pd": "2 Pd at 2.72 Å and 8 Au at 2.88 Å", "Au": "4 Au (2 at 2.77 and 2 at 2.91 Å), 4 Pd at 2.88 Å and 3 La (1 at 3.01 and 2 at 3.35 Å)"}, "shortest_distances_of_other_pairs_Å": {"La–Pd": 3.77}, "lowest_mixture_of_other_formulas": [{"formula": "LaPd2Au3", "space_group": "Imm2", "share_of_atoms": 0.812, "formation_energy_eV_per_atom": -0.694, "structure_is_by_analogy": true}, {"formula": "PdAu8", "space_group": "I4/mmm", "share_of_atoms": 0.135, "formation_energy_eV_per_atom": -0.044, "structure_is_from": "OQMD"}, {"formula": "LaAu6", "space_group": "C2/c", "share_of_atoms": 0.053, "formation_energy_eV_per_atom": -0.484, "structure_is_by_analogy": true}], "energy_above_that_mixture_meV_per_atom": 33}, "structure": {"cell": {"a": 7.025, "c": 5.438}, "sites": [["La", "2a", 0, 0, 0], ["Pd", "4d", 0, 0.5, 0.25], ["Au", "8h", 0.3028, 0.3028, 0]], "relaxed_in": "r²SCAN", "before_relaxation": {"source": "a calculated one from the Alexandria database", "space_group": "I4/mmm", "cell": {"a": 7.079, "c": 5.481}, "sites": [["La", "2a", 0, 0, 0], ["Pd", "4d", 0, 0.5, 0.25], ["Au", "8h", 0.3022, 0.3022, 0]]}}, "notes_on_the_results": {"notes": ["The relaxed crystal is itself among the listed phases, one from Alexandria.", "No lower state came from starting with parallel spins."]}, "run_times": {"relaxation_and_ground_state": ["The learned potential PET-MAD, first guess at the structure, which DFT may not use (7 atoms): 11 s on 4 vCPUs (Intel Xeon).", "r²SCAN single point, 5 runs (7 atoms): from 8 s (256 k-points, light settings) to 14 s (9×9×9 k-mesh) on 4 vCPUs (AMD EPYC), summing to 55 s.", "r²SCAN relaxation (7 atoms, 7×7×7 k-mesh, 6 steps): 18 s on 4 vCPUs (AMD EPYC).", "r²SCAN single point with band energies (7 atoms, 7×7×7 k-mesh, bands at 150 k-points): 20 s on 4 vCPUs (AMD EPYC).", "r²SCAN single point with density of states (7 atoms, 6×6×6 k-mesh, 12×12×12 k-mesh for the density of states): 24 s on 4 vCPUs (AMD EPYC).", "r²SCAN+SOC single point with density of states (7 atoms, 6×6×6 k-mesh, 12×12×12 k-mesh for the density of states): 23 s on 16 vCPUs (AMD EPYC).", "Together these used 15 vCPU-minutes."]}}